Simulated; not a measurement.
{"formula": "Ni2NbBO6", "space_group": "Pnma", "property": "band gap", "method": {"name": "HSE06, without phonons or spin–orbit coupling", "program": "dft", "known_error": "In our tests on 44 magnetic insulators of 3d metals, HSE06 missed the measured gap, mostly an edge of absorption, by 0.7 eV on average, and was usually too wide."}, "notes": ["HSE06's band edges were sought on its k-mesh, at points where the ground state's bands lie at or near their edges, and where its own levels pointed to a narrower gap. So a place that symmetry doesn't fix is usually taken from those bands, and is only rough.", "Excitations within a partly filled d shell can absorb light far below this gap.", "Coordinates of k are in the reciprocal axes of the conventional cell.", "The remaining notes are on the crystal's structure and ground state.", "r²SCAN+U can choose the wrong magnetic order, or give one to a crystal that really has none."], "values": {"band_gap_eV": 4.41, "gap_type": "direct", "valence_top_at": "near k = (0.26, 0.41, 0)", "conduction_bottom_at": "near k = (0.26, 0.41, 0)", "least_direct_gap_eV": 4.41, "sizes_of_the_largest_moments_within_atomic_spheres_μB": {"Ni": 1.71}}, "structure": {"cell": {"a": 10.091, "b": 8.633, "c": 4.496}, "sites": [["Ni", "8d", 0.1354, 0.0701, 0.0207], ["Nb", "4c", 0.4195, 0.25, 0.0251], ["B", "4c", 0.2261, 0.25, 0.5909], ["O", "4c", 0.0844, 0.25, 0.7168], ["O", "4c", 0.2271, 0.25, 0.2721], ["O", "8d", 0.0393, 0.5836, 0.7587], ["O", "8d", 0.2081, 0.6158, 0.2404]], "relaxed_in": "r²SCAN+U (U = 2.4 eV on Ni)", "starting_structure": "a measured one from the Crystallography Open Database"}, "ground_state": {"method": "r²SCAN+U", "program": "dft", "energy_above_hull_meV_per_atom": 0, "band_gap_eV": 3.34, "magnetic_order": "antiferromagnetic"}, "run_times": {"this_property": ["HSE06 single point with band energies (40 atoms, 20 k-points, bands at 10 k-points, spin-polarised): 2.4 min on 16 vCPUs (AMD EPYC)."]}}